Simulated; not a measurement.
{"formula": "Rb2AgCdCl5", "space_group": "Cmc2_1", "property": "refractive index and optical absorption", "method": {"name": "r²SCAN+rVV10 by independent particles, moved to HSE06's gap, without excitons, local fields, phonons or spin–orbit coupling", "program": "dft", "known_error": "In our tests on 54 crystals with direct gaps over 1.2 eV, it missed the refractive index measured below the gap by 3% on average, while Abbe numbers were about a quarter too high, and absorption near the edge was often only half the measured."}, "notes": ["The onsets share the error of HSE06's gap. In our tests on 80 compounds of Cu or Ag, HSE06 missed the measured gap by 0.35 eV on average, and was usually too narrow.", "The remaining notes are on the crystal's structure and ground state.", "r²SCAN+rVV10 puts Cu's and Ag's filled d levels too high, so such a compound's gap is typically 1 to 2 eV too narrow, and can close."], "caution": "Some of these results are doubtful; see the notes after them.", "structure": {"cell": {"a": 4.105, "b": 18.125, "c": 13.231}, "sites": [["Rb", "4a", 0, 0.1087, 0], ["Rb", "4a", 0, 0.1373, 0.3821], ["Ag", "4a", 0, 0.4701, 0.2352], ["Cd", "4a", 0, 0.2084, 0.6738], ["Cl", "4a", 0, 0.0658, 0.6322], ["Cl", "4a", 0, 0.2833, 0.042], ["Cl", "4a", 0, 0.3106, 0.3061], ["Cl", "4a", 0, 0.35, 0.6887], ["Cl", "4a", 0, 0.4924, 0.9132]], "relaxed_in": "r²SCAN+rVV10", "starting_structure": "a calculated one from the Alexandria database"}, "values": {"refractive_index_at_long_wavelengths": 1.74, "electronic_permittivity": 3.03, "refractive_index_at_589_nm": 1.77, "refractive_index_at_589_nm_by_polarisation": {"along a": 1.77, "along b": 1.77, "along c": 1.76}, "birefringence_at_long_wavelengths": 0.012, "birefringence_at_589_nm": 0.014, "abbe_number": 37, "onset_of_direct_absorption_at_1_per_μm_eV": 4.21, "onset_above_band_gap_eV": 0.53, "onset_of_direct_absorption_at_10_per_μm_eV": 5.49, "direct_absorption_at_589_nm_per_μm": 0, "efficiency_of_an_ideal_solar_cell_0.5_μm_thick_by_direct_absorption_percent": 0.2}, "ground_state": {"method": "r²SCAN+rVV10", "program": "dft", "energy_above_hull_meV_per_atom": 25, "magnetic_order": "none"}, "notes_on_the_results": {"notes": ["Every transition is moved up by 1.00 eV, which makes the least direct gap 3.69 eV, as in HSE06. That is also its band gap, to within 0.02 eV.", "The transition across r²SCAN+rVV10's least direct gap, at Γ, is weak: its Kane energy 2|p|²/m is 0.27 eV, as a mean over polarisations (0.82 along a, 0.00 along b and 0.00 along c). The first transition at that point whose mean Kane energy is 1 eV or more lies 1.69 eV higher.", "Direct absorption that is under 1 per μm, but can still matter in a thick piece, begins at the least direct gap of 3.69 eV.", "Some polarisation reaches 1 per μm at 3.77 eV, and at 4.67 eV all of them do, a spread of 0.89 eV. By axis, it is first reached at 3.77 eV along a, 4.67 eV along b and 4.10 eV along c.", "Up to 11 eV, the mean ε₂, smoothed by 0.1 eV, has a peak of 3.8 at 8.3 eV.", "Spin–orbit coupling, which is left out, narrows the band gap by 0.07 eV, and may move the onsets by as much.", "The remaining notes are on the crystal's structure and ground state.", "The crystal's relaxation moved far from the starting structure."]}, "run_times": {"this_property": ["HSE06 single point with band energies (18 atoms, 20 k-points, bands at 2 k-points): 17 s on 16 vCPUs (AMD EPYC).", "r²SCAN+rVV10 single point with independent-particle optics (18 atoms, 40 k-points, 20-point k-mesh for the optics, 180 bands, k·p interpolation between the k-points): 3.8 min on 4 vCPUs (Intel Xeon).", "r²SCAN+rVV10 single point with independent-particle optics (18 atoms, 40 k-points, 1 k-point for the optics, 38 empty bands): 1.7 min on 4 vCPUs (Intel Xeon).", "Together these used 27 vCPU-minutes."]}}